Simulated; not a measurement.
{"formula": "InRhO3", "space_group": "R-3c", "property": "random alloy", "of": {"alloy": "(In1-xRhx)2O3", "x": 0.5}, "method": {"name": "r²SCAN on a special quasirandom cell of 120 atoms, at 0 K and without the entropy of mixing; the gap is HSE06's without spin–orbit coupling, self-consistent on one k-point, plus what a dense mesh adds in the end members, and with degenerate band edges averaged", "program": "The DFT code, and icet 4.0 for the arrangement", "known_error": "In our tests on 13 compounds of Ru, Rh or Os without moments, to which it gave under 2.3 eV, HSE06's gap was always wider than the measured one, by 0.35 eV on average."}, "notes": ["The distances are means over each shared site's 6 nearest atoms.", "The formation energy is relative to fcc Rh, tetragonal In and O₂ molecules."], "caution": "Some of these results are doubtful; see the notes after them.", "values": {"band_gap_eV": 2.7, "band_gap_with_spin_orbit_eV": 2.69, "gap_type": null, "bowing_at_this_x_eV": null, "end_members_gaps_in_this_structure_eV": {"In2O3": 2.74, "Rh2O3": 2.53}, "mixing_energy_meV_per_atom": 50.6, "interaction_parameter_eV_per_shared_site": 0.506, "formation_energy_eV_per_atom": -1.308, "density_g_per_cm3": 7.58, "volume_Å3_per_atom": 11.65, "volume_above_vegards_law_percent": 0.1, "mean_nearest_neighbour_distances_Å": {"In–O": 2.17, "Rh–O": 2.08}}, "structure": {"cell": {"a": 5.344, "c": 14.13}, "sites": [[{"In": 0.5, "Rh": 0.5}, "12c", 0, 0, 0.1469], ["O", "18e", 0.2975, 0, 0.25]], "relaxed_in": "r²SCAN", "starting_structure": "one between the relaxed In2O3 and Rh2O3, both begun in the structure of In2O3, which is a measured one from the Crystallography Open Database"}, "ground_state": {"method": "r²SCAN", "program": "dft", "energy_above_hull_meV_per_atom": 65}, "notes_on_the_results": {"notes": ["The valence top has only 30% of its weight at Γ and the conduction bottom has only 47% of its weight at Γ, unlike an end member's, so the gap counts as neither direct nor indirect. It may be narrower in a larger cell.", "The bowing has no value, since a band edge is unlike the end members'. Taken as they stand, the gaps would give 0.30 eV.", "That figure is of the gap at Γ, which is 2.74 eV in In2O3 and 2.80 in Rh2O3.", "Among measured and predicted phases the hull is of In2O3 (Ia-3) and Rh2O3 (Pbcn), and lies 14 meV per atom below the end members in this structure, from which the mixing energy is taken.", "The structure is the supercell's average, in In2O3's symmetry, and the atoms lie up to 0.17 Å from its sites. A learned potential took the relaxation's first steps, and DFT finished it.", "Another structure of this formula, one from the Materials Project in space group P2_1/c, lies 48 meV per atom below the crystal. That structure has a formation energy of −1.356 eV per atom and 11.0 Å³ per atom, and is listed with 40 atoms in its primitive cell. On its own mesh of k-points, that structure's gap is 1.5 eV in r²SCAN. The Materials Project or the COD lists a sample in that space group."]}, "run_times": {"this_property": ["r²SCAN single point, 2 runs (10 atoms): 4 s (7×7×7 k-mesh) and 5 s (4×4×4 k-mesh, spin-polarised) on 4 vCPUs (AMD EPYC).", "r²SCAN relaxation (10 atoms, 4×4×4 k-mesh, 4 steps): 4 s on 4 vCPUs (AMD EPYC).", "r²SCAN single point with band energies, 3 runs (10 atoms, 4×4×4 k-mesh): from 4 s (bands at 21 k-points) to 7 s (bands at 19 k-points) on 4 vCPUs (AMD EPYC), summing to 16 s.", "The learned potential PET-MAD, first guess at the structure, which DFT may not use (10 atoms): 15 s on 4 vCPUs (Intel Xeon).", "r²SCAN single point, 7 runs (10 atoms): from 8 s (4×4×4 k-mesh, spin-polarised) to 12 s (8×8×8 k-mesh) on 4 vCPUs (Intel Xeon), summing to 71 s.", "r²SCAN relaxation, 3 runs (10 atoms): from 7 s (108 k-points, 2 steps) to 13 s (6×6×6 k-mesh, 6 steps) on 4 vCPUs (Intel Xeon), summing to 31 s.", "r²SCAN relaxation (120 atoms, 2×2×2 k-mesh, 5 steps): 2.8 min on 16 vCPUs (Intel Xeon).", "r²SCAN single point with band energies, 5 runs (10 atoms): from 6 s (12 k-points, bands at 4 k-points) to 16 s (6×6×6 k-mesh, bands at 162 k-points) on 4 vCPUs (Intel Xeon), summing to 44 s.", "r²SCAN single point with band energies (120 atoms, 1 k-point, bands at 13 k-points): 1.7 min on 16 vCPUs (Intel Xeon).", "The learned potential PET-MAD, relaxations of the shaken end members, with the choice of their supercell (120 atoms): 49 s on 4 vCPUs (AMD EPYC).", "HSE06 single point with band energies, 4 runs (10 atoms, bands at 4 k-points): from 19 s (4×4×4 k-mesh) to 28 s (12 k-points) on 16 vCPUs (Intel Xeon), summing to 95 s.", "icet and the learned potential PET-MAD, search for a special quasirandom structure, and its relaxation to start DFT from (120 atoms): 56 s on 4 vCPUs (Intel Xeon).", "r²SCAN+SOC single point with band energies, 2 runs (10 atoms, 12 k-points, bands at 4 k-points): 11 to 12 s each on 4 vCPUs (Intel Xeon).", "HSE06 single point with unfolded bands (120 atoms, 1 k-point, bands at 4 k-points): 55 min on 16 vCPUs (Intel Xeon).", "Together these used 17 vCPU-hours.", "Its runs, timed or not, include those on its pure end members."]}}